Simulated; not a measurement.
{"material": "amorphous Sr₀.₆Be₀.₄O₁ on GaN", "family": "amorphous insulators on GaN and silicon carbide", "design": {"channel": "GaN", "host": "Sr", "guest": "Be", "share": 0.4, "nitrogen": 0}, "what": "one periodic stack of amorphous Sr₀.₆Be₀.₄O₁ and GaN(0001), with two interfaces", "formula": "Be24Ga120Sr36H18N120O69", "method": "Quenched from the melt with the learned potential PET-MAD, and partly relaxed in r²SCAN with the channel's inner planes held. The barriers use this stack's line-up, HSE06 edges for the channel, and dielectric-dependent PBE0 edges for the vibrating glass. The channel is two mirrored halves, whose backs are capped with hydrogen and face each other across a gap.", "check_against_measurements": {"summary": "Barriers for holes were compared with 18 photoemission values from three groups, mostly of simple oxides on GaN. A change of insulator within one group's values was 0.63 eV off, against 1.03 eV for predicting no change, but among the metal oxides alone it was hardly better than predicting no change. Barriers for electrons failed the same check (1.6 eV off, no better than no change), and oxynitrides, the interface's own dipole and the other properties are unchecked.", "properties": {"barrier for holes": {"bar": "missed, with an error in a change of 0.63 eV, where 0.5 was allowed and predicting no change gives 1.03", "least_change_taken_as_resolved": "0.65 eV"}}, "failed": {"barrier for electrons": "an error in a change of 1.63 eV, against a bar of 0.50 and 1.60 for predicting no change"}}, "caveats": ["The hybrid's gaps of these glasses can miss those of real films by about 2 eV either way. Silica's is 9.9 eV against a measured 8.9 (Afanas'ev and Stesmans, 2000), and MgO's barriers on GaN are 2.3 eV for holes and 0.1 for electrons, against a measured 1.2 and 2.8 (Supardan and colleagues, 2019)."], "caution": "Some of these results are doubtful; see the notes after them.", "quench_ps": 13.8, "barriers_ev": {"electrons": 2.084, "holes": 0.274}, "r2scan_gap_at_one_k_point_ev": 1.154, "largest_force_left_ev_angstrom": 0.612, "structure_from_learned_potential": {"lattice_angstrom": [[9.567, 5.524, 0.0], [-9.567, 5.524, 0.0], [0.0, 0.0, 49.834]], "sites_fractional": [["Ga", 0.0021, 0.4994, 0.5642], ["Ga", 0.1672, 0.8347, 0.5676], ["Ga", 0.0029, 0.9969, 0.5555], ["Ga", 0.1542, 0.3235, 0.5649], ["Ga", 0.3278, 0.6618, 0.5555], ["Ga", 0.3354, 0.1646, 0.5675], ["Ga", 0.4968, 0.5012, 0.566], ["Ga", 0.6663, 0.83, 0.5551], ["Ga", 0.4961, 0.9995, 0.5622], ["Ga", 0.6698, 0.3313, 0.5642], ["Ga", 0.8305, 0.6682, 0.5638], ["Ga", 0.8299, 0.1639, 0.5623], ["N", 0.1659, 0.6706, 0.55], ["N", 0.3294, 0.9981, 0.551], ["N", 0.1694, 0.1659, 0.5505], ["N", 0.3252, 0.4922, 0.5508], ["N", 0.4983, 0.8308, 0.5498], ["N", 0.5004, 0.3348, 0.5526], ["N", 0.6611, 0.6617, 0.549], ["N", 0.8344, 0.9976, 0.5492], ["N", 0.6637, 0.1635, 0.5487], ["N", 0.8343, 0.5017, 0.5512], ["N", 0.0021, 0.8301, 0.5498], ["N", 0.9949, 0.3297, 0.5497], ["Ga", 0.1637, 0.6674, 0.5105], ["Ga", 0.3314, 1.0, 0.512], ["Ga", 0.1703, 0.1691, 0.5108], ["Ga", 0.3328, 0.4966, 0.5108], ["Ga", 0.4993, 0.8349, 0.5091], ["Ga", 0.5002, 0.3327, 0.5126], ["Ga", 0.666, 0.663, 0.51], ["Ga", 0.8343, 0.0021, 0.509], ["Ga", 0.6663, 0.1674, 0.5105], ["Ga", 0.833, 0.4991, 0.5118], ["Ga", 0.0007, 0.8305, 0.5105], ["Ga", 0.9999, 0.3337, 0.5111], ["N", 0.0, 0.5, 0.4981], ["N", 0.1667, 0.8333, 0.4981], ["N", 0.0, 0.0, 0.4981], ["N", 0.1667, 0.3333, 0.4981], ["N", 0.3333, 0.6667, 0.4981], ["N", 0.3333, 0.1667, 0.4981], ["N", 0.5, 0.5, 0.4981], ["N", 0.6667, 0.8333, 0.4981], ["N", 0.5, 0.0, 0.4981], ["N", 0.6667, 0.3333, 0.4981], ["N", 0.8333, 0.6667, 0.4981], ["N", 0.8333, 0.1667, 0.4981], ["Ga", 0.0, 0.5, 0.4588], ["Ga", 0.1667, 0.8333, 0.4588], ["Ga", 0.0, 0.0, 0.4588], ["Ga", 0.1667, 0.3333, 0.4588], ["Ga", 0.3333, 0.6667, 0.4588], ["Ga", 0.3333, 0.1667, 0.4588], ["Ga", 0.5, 0.5, 0.4588], ["Ga", 0.6667, 0.8333, 0.4588], ["Ga", 0.5, 0.0, 0.4588], ["Ga", 0.6667, 0.3333, 0.4588], ["Ga", 0.8333, 0.6667, 0.4588], ["Ga", 0.8333, 0.1667, 0.4588], ["N", 0.1667, 0.6667, 0.4459], ["N", 0.3333, 1.0, 0.4459], ["N", 0.1667, 0.1667, 0.4459], ["N", 0.3333, 0.5, 0.4459], ["N", 0.5, 0.8333, 0.4459], ["N", 0.5, 0.3333, 0.4459], ["N", 0.6667, 0.6667, 0.4459], ["N", 0.8333, 1.0, 0.4459], ["N", 0.6667, 0.1667, 0.4459], ["N", 0.8333, 0.5, 0.4459], ["N", 0.0, 0.8333, 0.4459], ["N", 1.0, 0.3333, 0.4459], ["Ga", 0.1667, 0.6667, 0.4067], ["Ga", 0.3333, 1.0, 0.4067], ["Ga", 0.1667, 0.1667, 0.4067], ["Ga", 0.3333, 0.5, 0.4067], ["Ga", 0.5, 0.8333, 0.4067], ["Ga", 0.5, 0.3333, 0.4067], ["Ga", 0.6667, 0.6667, 0.4067], ["Ga", 0.8333, 1.0, 0.4067], ["Ga", 0.6667, 0.1667, 0.4067], ["Ga", 0.8333, 0.5, 0.4067], ["Ga", 0.0, 0.8333, 0.4067], ["Ga", 1.0, 0.3333, 0.4067], ["N", 0.0, 0.5, 0.3938], ["N", 0.1667, 0.8333, 0.3938], ["N", 0.0, 0.0, 0.3938], ["N", 0.1667, 0.3333, 0.3938], ["N", 0.3333, 0.6667, 0.3938], ["N", 0.3333, 0.1667, 0.3938], ["N", 0.5, 0.5, 0.3938], ["N", 0.6667, 0.8333, 0.3938], ["N", 0.5, 0.0, 0.3938], ["N", 0.6667, 0.3333, 0.3938], ["N", 0.8333, 0.6667, 0.3938], ["N", 0.8333, 0.1667, 0.3938], ["Ga", 0.0, 0.5, 0.3546], ["Ga", 0.1667, 0.8333, 0.3546], ["Ga", 0.0, 0.0, 0.3546], ["Ga", 0.1667, 0.3333, 0.3546], ["Ga", 0.3333, 0.6667, 0.3546], ["Ga", 0.3333, 0.1667, 0.3546], ["Ga", 0.5, 0.5, 0.3546], ["Ga", 0.6667, 0.8333, 0.3546], ["Ga", 0.5, 0.0, 0.3546], ["Ga", 0.6667, 0.3333, 0.3546], ["Ga", 0.8333, 0.6667, 0.3546], ["Ga", 0.8333, 0.1667, 0.3546], ["N", 0.1667, 0.6667, 0.3417], ["N", 0.3333, 1.0, 0.3417], ["N", 0.1667, 0.1667, 0.3417], ["N", 0.3333, 0.5, 0.3417], ["N", 0.5, 0.8333, 0.3417], ["N", 0.5, 0.3333, 0.3417], ["N", 0.6667, 0.6667, 0.3417], ["N", 0.8333, 1.0, 0.3417], ["N", 0.6667, 0.1667, 0.3417], ["N", 0.8333, 0.5, 0.3417], ["N", 0.0, 0.8333, 0.3417], ["N", 1.0, 0.3333, 0.3417], ["H", 0.3333, 1.0, 0.3212], ["H", 0.1667, 0.1667, 0.3212], ["H", 0.3333, 0.5, 0.3212], ["H", 0.5, 0.8333, 0.3212], ["H", 0.6667, 0.6667, 0.3212], ["H", 0.6667, 0.1667, 0.3212], ["H", 0.8333, 0.5, 0.3212], ["H", 0.0, 0.8333, 0.3212], ["H", 1.0, 0.3333, 0.3212], ["Ga", 0.0079, 0.5009, 0.0043], ["Ga", 0.1698, 0.8401, 0.0], ["Ga", 0.9987, 0.0065, 0.9998], ["Ga", 0.1723, 0.3317, 0.9976], ["Ga", 0.3355, 0.6698, 0.0018], ["Ga", 0.3288, 0.1648, 0.9971], ["Ga", 0.5076, 0.505, 0.9992], ["Ga", 0.6594, 0.8334, 0.0013], ["Ga", 0.5061, 0.0123, 0.0008], ["Ga", 0.6703, 0.3355, 0.0023], ["Ga", 0.8367, 0.6689, 0.0019], ["Ga", 0.8319, 0.1705, 0.9978], ["N", 0.1699, 0.6719, 0.0141], ["N", 0.3344, 0.0044, 0.0126], ["N", 0.1679, 0.1681, 0.0132], ["N", 0.3384, 0.502, 0.0114], ["N", 0.4978, 0.8396, 0.0137], ["N", 0.4994, 0.3337, 0.0112], ["N", 0.6704, 0.6708, 0.0132], ["N", 0.8281, 0.0016, 0.0119], ["N", 0.6736, 0.1739, 0.0147], ["N", 0.8391, 0.5032, 0.0143], ["N", 0.0013, 0.8381, 0.0123], ["N", 0.005, 0.3315, 0.012], ["Ga", 0.1677, 0.6684, 0.053], ["Ga", 0.3337, 0.0013, 0.0518], ["Ga", 0.1675, 0.1671, 0.0518], ["Ga", 0.3335, 0.4992, 0.0516], ["Ga", 0.4998, 0.8347, 0.0526], ["Ga", 0.4987, 0.3324, 0.0515], ["Ga", 0.6668, 0.667, 0.0525], ["Ga", 0.8329, 0.0008, 0.0516], ["Ga", 0.6681, 0.1673, 0.0528], ["Ga", 0.8337, 0.5002, 0.0532], ["Ga", 0.0008, 0.8347, 0.052], ["Ga", 0.0006, 0.3312, 0.0518], ["N", 0.0, 0.5, 0.065], ["N", 0.1667, 0.8333, 0.065], ["N", 0.0, 0.0, 0.065], ["N", 0.1667, 0.3333, 0.065], ["N", 0.3333, 0.6667, 0.065], ["N", 0.3333, 0.1667, 0.065], ["N", 0.5, 0.5, 0.065], ["N", 0.6667, 0.8333, 0.065], ["N", 0.5, 0.0, 0.065], ["N", 0.6667, 0.3333, 0.065], ["N", 0.8333, 0.6667, 0.065], ["N", 0.8333, 0.1667, 0.065], ["Ga", 0.0, 0.5, 0.1042], ["Ga", 0.1667, 0.8333, 0.1042], ["Ga", 0.0, 0.0, 0.1042], ["Ga", 0.1667, 0.3333, 0.1042], ["Ga", 0.3333, 0.6667, 0.1042], ["Ga", 0.3333, 0.1667, 0.1042], ["Ga", 0.5, 0.5, 0.1042], ["Ga", 0.6667, 0.8333, 0.1042], ["Ga", 0.5, 0.0, 0.1042], ["Ga", 0.6667, 0.3333, 0.1042], ["Ga", 0.8333, 0.6667, 0.1042], ["Ga", 0.8333, 0.1667, 0.1042], ["N", 0.1667, 0.6667, 0.1171], ["N", 0.3333, 1.0, 0.1171], ["N", 0.1667, 0.1667, 0.1171], ["N", 0.3333, 0.5, 0.1171], ["N", 0.5, 0.8333, 0.1171], ["N", 0.5, 0.3333, 0.1171], ["N", 0.6667, 0.6667, 0.1171], ["N", 0.8333, 1.0, 0.1171], ["N", 0.6667, 0.1667, 0.1171], ["N", 0.8333, 0.5, 0.1171], ["N", 0.0, 0.8333, 0.1171], ["N", 1.0, 0.3333, 0.1171], ["Ga", 0.1667, 0.6667, 0.1563], ["Ga", 0.3333, 1.0, 0.1563], ["Ga", 0.1667, 0.1667, 0.1563], ["Ga", 0.3333, 0.5, 0.1563], ["Ga", 0.5, 0.8333, 0.1563], ["Ga", 0.5, 0.3333, 0.1563], ["Ga", 0.6667, 0.6667, 0.1563], ["Ga", 0.8333, 1.0, 0.1563], ["Ga", 0.6667, 0.1667, 0.1563], ["Ga", 0.8333, 0.5, 0.1563], ["Ga", 0.0, 0.8333, 0.1563], ["Ga", 1.0, 0.3333, 0.1563], ["N", 0.0, 0.5, 0.1692], ["N", 0.1667, 0.8333, 0.1692], ["N", 0.0, 0.0, 0.1692], ["N", 0.1667, 0.3333, 0.1692], ["N", 0.3333, 0.6667, 0.1692], ["N", 0.3333, 0.1667, 0.1692], ["N", 0.5, 0.5, 0.1692], ["N", 0.6667, 0.8333, 0.1692], ["N", 0.5, 0.0, 0.1692], ["N", 0.6667, 0.3333, 0.1692], ["N", 0.8333, 0.6667, 0.1692], ["N", 0.8333, 0.1667, 0.1692], ["Ga", 0.0, 0.5, 0.2085], ["Ga", 0.1667, 0.8333, 0.2085], ["Ga", 0.0, 0.0, 0.2085], ["Ga", 0.1667, 0.3333, 0.2085], ["Ga", 0.3333, 0.6667, 0.2085], ["Ga", 0.3333, 0.1667, 0.2085], ["Ga", 0.5, 0.5, 0.2085], ["Ga", 0.6667, 0.8333, 0.2085], ["Ga", 0.5, 0.0, 0.2085], ["Ga", 0.6667, 0.3333, 0.2085], ["Ga", 0.8333, 0.6667, 0.2085], ["Ga", 0.8333, 0.1667, 0.2085], ["N", 0.1667, 0.6667, 0.2213], ["N", 0.3333, 1.0, 0.2213], ["N", 0.1667, 0.1667, 0.2213], ["N", 0.3333, 0.5, 0.2213], ["N", 0.5, 0.8333, 0.2213], ["N", 0.5, 0.3333, 0.2213], ["N", 0.6667, 0.6667, 0.2213], ["N", 0.8333, 1.0, 0.2213], ["N", 0.6667, 0.1667, 0.2213], ["N", 0.8333, 0.5, 0.2213], ["N", 0.0, 0.8333, 0.2213], ["N", 1.0, 0.3333, 0.2213], ["H", 0.3333, 1.0, 0.2418], ["H", 0.1667, 0.1667, 0.2418], ["H", 0.3333, 0.5, 0.2418], ["H", 0.5, 0.8333, 0.2418], ["H", 0.6667, 0.6667, 0.2418], ["H", 0.6667, 0.1667, 0.2418], ["H", 0.8333, 0.5, 0.2418], ["H", 0.0, 0.8333, 0.2418], ["H", 1.0, 0.3333, 0.2418], ["Sr", 0.2849, 0.5035, 0.6248], ["O", 0.9072, 0.6232, 0.7163], ["Sr", 0.1819, 0.8477, 0.7804], ["Sr", 0.9014, 0.7835, 0.6841], ["Sr", 0.9568, 0.4369, 0.8087], ["O", 0.8041, 0.9242, 0.7962], ["O", 0.2406, 0.2388, 0.8415], ["O", 0.755, 0.6604, 0.8738], ["O", 0.5963, 0.79, 0.9653], ["O", 0.7266, 0.7427, 0.9259], ["Sr", 0.0778, 0.2094, 0.8762], ["O", 0.6842, 0.2959, 0.6002], ["Be", 0.2077, 0.0667, 0.9028], ["O", 0.6713, 0.4764, 0.9203], ["Sr", 0.392, 0.3518, 0.9285], ["Sr", 0.7357, 0.9869, 0.9296], ["Sr", 0.8575, 0.0561, 0.6907], ["Be", 0.8699, 0.5091, 0.9646], ["O", 0.273, 0.3643, 0.7046], ["Be", 0.7286, 0.3726, 0.9144], ["O", 0.7866, 0.1212, 0.5975], ["O", 0.108, 0.0227, 0.763], ["O", 0.1355, 0.1376, 0.9185], ["O", 0.7786, 0.2876, 0.7786], ["Sr", 0.3066, 0.0008, 0.8488], ["Be", 0.6825, 0.501, 0.9515], ["O", 0.419, 0.6705, 0.6564], ["Be", 0.6768, 0.6138, 0.9044], ["O", 0.0695, 0.2242, 0.7407], ["Sr", 0.2828, 0.7015, 0.6898], ["Sr", 0.9945, 0.5233, 0.7452], ["O", 0.8939, 0.9469, 0.6512], ["Be", 0.5455, 0.0883, 0.6808], ["Be", 0.6905, 0.832, 0.7755], ["O", 0.5411, 0.0668, 0.9661], ["O", 0.7181, 0.5821, 0.656], ["Be", 0.0426, 0.4127, 0.679], ["O", 0.0196, 0.5316, 0.9653], ["Sr", 0.3802, 0.6801, 0.8874], ["O", 0.5172, 0.5607, 0.8924], ["Be", 0.6589, 0.1421, 0.6008], ["O", 0.54, 0.1922, 0.6604], ["Sr", 0.4573, 0.8007, 0.8236], ["O", 0.6712, 0.1218, 0.699], ["Be", 0.1635, 0.3751, 0.7232], ["O", 0.1673, 0.8141, 0.9628], ["O", 0.1394, 0.9068, 0.8986], ["Sr", 0.5202, 0.5676, 0.686], ["O", 0.7125, 0.7861, 0.71], ["O", 0.2257, 0.5841, 0.8406], ["O", 0.8142, 0.1888, 0.9613], ["Be", 0.1671, 0.6762, 0.9626], ["O", 0.2934, 0.1495, 0.9608], ["Be", 0.1439, 0.1508, 0.9518], ["O", 0.5397, 0.6142, 0.8388], ["O", 0.8347, 0.6281, 0.9645], ["Sr", 0.3641, 0.985, 0.6316], ["O", 0.3295, 0.1578, 0.6038], ["Sr", 0.4684, 0.3494, 0.8623], ["Sr", 0.3618, 0.1881, 0.6988], ["Be", 0.9115, 0.3403, 0.8839], ["Sr", 0.0615, 0.074, 0.8091], ["O", 0.072, 0.2996, 0.6651], ["Sr", 0.9875, 0.7086, 0.8709], ["O", 0.1786, 0.3118, 0.961], ["Sr", 0.3033, 0.4386, 0.8151], ["Sr", 0.4766, 0.9703, 0.7343], ["O", 0.3777, 0.1119, 0.7521], ["Be", 0.269, 0.1436, 0.7632], ["O", 0.0207, 0.9941, 0.7123], ["O", 0.3098, 0.6771, 0.9644], ["O", 0.998, 0.0247, 0.9635], ["O", 0.7176, 0.373, 0.9649], ["Be", 0.6318, 0.6881, 0.9501], ["O", 0.3127, 0.3104, 0.6553], ["Be", 0.1613, 0.3179, 0.7671], ["Sr", 0.7469, 0.4082, 0.6899], ["Sr", 0.9829, 0.8413, 0.9372], ["O", 0.6405, 0.2126, 0.9219], ["O", 0.1613, 0.8316, 0.6038], ["O", 0.8726, 0.4326, 0.901], ["Sr", 0.6326, 0.1303, 0.874], ["O", 0.3889, 0.9521, 0.8053], ["Sr", 0.9554, 0.6357, 0.6257], ["Be", 0.6732, 0.2005, 0.9527], ["O", 0.0375, 0.5107, 0.5995], ["Be", 0.3138, 0.6323, 0.7442], ["O", 0.6502, 0.9025, 0.7525], ["O", 0.4464, 0.6836, 0.7256], ["Be", 0.1221, 0.4805, 0.8611], ["O", 0.5178, 0.0072, 0.5984], ["O", 0.9876, 0.4877, 0.6612], ["O", 0.3607, 0.1622, 0.8948], ["Be", 0.0692, 0.0816, 0.737], ["O", 0.1191, 0.2891, 0.6002], ["O", 0.8222, 0.7026, 0.5983], ["Sr", 0.1156, 0.1198, 0.6293], ["O", 0.5524, 0.397, 0.7113], ["O", 0.4579, 0.9004, 0.864], ["Be", 0.6073, 0.7881, 0.7296], ["Be", 0.4564, 0.7753, 0.9513], ["O", 0.4899, 0.5352, 0.6012], ["O", 0.3935, 0.9577, 0.6869], ["Be", 0.6073, 0.63, 0.8659], ["Sr", 0.5316, 0.3601, 0.6292], ["O", 0.2524, 0.7282, 0.7468], ["Sr", 0.3806, 0.0023, 0.931], ["O", 0.4768, 0.8417, 0.9246], ["O", 0.8668, 0.1866, 0.8945], ["O", 0.9467, 0.6428, 0.7842], ["Sr", 0.8484, 0.1322, 0.7673], ["O", 0.5602, 0.5314, 0.962], ["Sr", 0.7925, 0.7062, 0.8142], ["O", 0.0861, 0.4467, 0.7083], ["O", 0.6484, 0.6771, 0.7727], ["O", 0.0525, 0.8666, 0.8324], ["Sr", 0.4694, 0.4702, 0.7472], ["Sr", 0.9316, 0.3085, 0.6262], ["Sr", 0.5436, 0.1955, 0.7934], ["Sr", 0.6868, 0.7528, 0.6287], ["O", 0.9642, 0.3793, 0.8546], ["O", 0.2922, 0.2825, 0.7759], ["O", 0.2402, 0.4752, 0.753], ["Sr", 0.8742, 0.7663, 0.7467], ["Be", 0.2177, 0.326, 0.6759], ["O", 0.1572, 0.4508, 0.8902], ["Sr", 0.0199, 0.3533, 0.9338], ["O", 0.0681, 0.3001, 0.793], ["O", 0.5576, 0.2303, 0.8407]]}, "structure_after_r2scan": {"lattice_angstrom": [[9.567, 5.524, 0.0], [-9.567, 5.524, 0.0], [0.0, 0.0, 49.834]], "sites_fractional": [["Ga", 0.0009, 0.4984, 0.5645], ["Ga", 0.1665, 0.8339, 0.5678], ["Ga", 0.0018, 0.9955, 0.5566], ["Ga", 0.1532, 0.3224, 0.5653], ["Ga", 0.3275, 0.661, 0.5564], ["Ga", 0.3341, 0.1637, 0.5677], ["Ga", 0.4964, 0.5004, 0.5661], ["Ga", 0.6662, 0.8287, 0.5564], ["Ga", 0.4956, 0.9991, 0.5626], ["Ga", 0.669, 0.3307, 0.5644], ["Ga", 0.83, 0.6683, 0.5641], ["Ga", 0.8291, 0.1633, 0.5628], ["N", 0.1656, 0.6694, 0.5501], ["N", 0.3291, 0.9976, 0.551], ["N", 0.1681, 0.1648, 0.5506], ["N", 0.3247, 0.4916, 0.5509], ["N", 0.4982, 0.8303, 0.5501], ["N", 0.4997, 0.3338, 0.5525], ["N", 0.6607, 0.6611, 0.549], ["N", 0.8336, 0.997, 0.5495], ["N", 0.6634, 0.163, 0.5488], ["N", 0.8334, 0.5013, 0.5513], ["N", 0.0017, 0.8297, 0.5498], ["N", 0.9942, 0.329, 0.5498], ["Ga", 0.1639, 0.6675, 0.5109], ["Ga", 0.3315, 1.0, 0.5122], ["Ga", 0.1699, 0.1687, 0.5112], ["Ga", 0.3325, 0.4965, 0.5111], ["Ga", 0.4994, 0.8348, 0.5097], ["Ga", 0.5001, 0.3326, 0.5128], ["Ga", 0.6659, 0.6633, 0.5103], ["Ga", 0.8342, 0.0019, 0.5096], ["Ga", 0.6663, 0.1674, 0.5108], ["Ga", 0.8329, 0.4993, 0.5121], ["Ga", 0.0008, 0.8308, 0.5108], ["Ga", 0.9997, 0.3336, 0.5114], ["N", 0.0, 0.5, 0.4981], ["N", 0.1667, 0.8333, 0.4981], ["N", 0.0, 0.0, 0.4981], ["N", 0.1667, 0.3333, 0.4981], ["N", 0.3333, 0.6667, 0.4981], ["N", 0.3333, 0.1667, 0.4981], ["N", 0.5, 0.5, 0.4981], ["N", 0.6667, 0.8333, 0.4981], ["N", 0.5, 0.0, 0.4981], ["N", 0.6667, 0.3333, 0.4981], ["N", 0.8333, 0.6667, 0.4981], ["N", 0.8333, 0.1667, 0.4981], ["Ga", 0.0, 0.5, 0.4588], ["Ga", 0.1667, 0.8333, 0.4588], ["Ga", 0.0, 0.0, 0.4588], ["Ga", 0.1667, 0.3333, 0.4588], ["Ga", 0.3333, 0.6667, 0.4588], ["Ga", 0.3333, 0.1667, 0.4588], ["Ga", 0.5, 0.5, 0.4588], ["Ga", 0.6667, 0.8333, 0.4588], ["Ga", 0.5, 0.0, 0.4588], ["Ga", 0.6667, 0.3333, 0.4588], ["Ga", 0.8333, 0.6667, 0.4588], ["Ga", 0.8333, 0.1667, 0.4588], ["N", 0.1667, 0.6667, 0.4459], ["N", 0.3333, 1.0, 0.4459], ["N", 0.1667, 0.1667, 0.4459], ["N", 0.3333, 0.5, 0.4459], ["N", 0.5, 0.8333, 0.4459], ["N", 0.5, 0.3333, 0.4459], ["N", 0.6667, 0.6667, 0.4459], ["N", 0.8333, 1.0, 0.4459], ["N", 0.6667, 0.1667, 0.4459], ["N", 0.8333, 0.5, 0.4459], ["N", 0.0, 0.8333, 0.4459], ["N", 1.0, 0.3333, 0.4459], ["Ga", 0.1667, 0.6667, 0.4067], ["Ga", 0.3333, 1.0, 0.4067], ["Ga", 0.1667, 0.1667, 0.4067], ["Ga", 0.3333, 0.5, 0.4067], ["Ga", 0.5, 0.8333, 0.4067], ["Ga", 0.5, 0.3333, 0.4067], ["Ga", 0.6667, 0.6667, 0.4067], ["Ga", 0.8333, 1.0, 0.4067], ["Ga", 0.6667, 0.1667, 0.4067], ["Ga", 0.8333, 0.5, 0.4067], ["Ga", 0.0, 0.8333, 0.4067], ["Ga", 1.0, 0.3333, 0.4067], ["N", 0.0, 0.5, 0.3938], ["N", 0.1667, 0.8333, 0.3938], ["N", 0.0, 0.0, 0.3938], ["N", 0.1667, 0.3333, 0.3938], ["N", 0.3333, 0.6667, 0.3938], ["N", 0.3333, 0.1667, 0.3938], ["N", 0.5, 0.5, 0.3938], ["N", 0.6667, 0.8333, 0.3938], ["N", 0.5, 0.0, 0.3938], ["N", 0.6667, 0.3333, 0.3938], ["N", 0.8333, 0.6667, 0.3938], ["N", 0.8333, 0.1667, 0.3938], ["Ga", 0.0, 0.5, 0.3546], ["Ga", 0.1667, 0.8333, 0.3546], ["Ga", 0.0, 0.0, 0.3546], ["Ga", 0.1667, 0.3333, 0.3546], ["Ga", 0.3333, 0.6667, 0.3546], ["Ga", 0.3333, 0.1667, 0.3546], ["Ga", 0.5, 0.5, 0.3546], ["Ga", 0.6667, 0.8333, 0.3546], ["Ga", 0.5, 0.0, 0.3546], ["Ga", 0.6667, 0.3333, 0.3546], ["Ga", 0.8333, 0.6667, 0.3546], ["Ga", 0.8333, 0.1667, 0.3546], ["N", 0.1667, 0.6667, 0.3417], ["N", 0.3333, 1.0, 0.3417], ["N", 0.1667, 0.1667, 0.3417], ["N", 0.3333, 0.5, 0.3417], ["N", 0.5, 0.8333, 0.3417], ["N", 0.5, 0.3333, 0.3417], ["N", 0.6667, 0.6667, 0.3417], ["N", 0.8333, 1.0, 0.3417], ["N", 0.6667, 0.1667, 0.3417], ["N", 0.8333, 0.5, 0.3417], ["N", 0.0, 0.8333, 0.3417], ["N", 1.0, 0.3333, 0.3417], ["H", 0.3333, 1.0, 0.3212], ["H", 0.1667, 0.1667, 0.3212], ["H", 0.3333, 0.5, 0.3212], ["H", 0.5, 0.8333, 0.3212], ["H", 0.6667, 0.6667, 0.3212], ["H", 0.6667, 0.1667, 0.3212], ["H", 0.8333, 0.5, 0.3212], ["H", 0.0, 0.8333, 0.3212], ["H", 1.0, 0.3333, 0.3212], ["Ga", 0.0049, 0.5002, 0.0033], ["Ga", 0.1705, 0.8382, 0.9994], ["Ga", 1.0, 0.0045, 0.9998], ["Ga", 0.1749, 0.3306, 0.9984], ["Ga", 0.3347, 0.6681, 0.002], ["Ga", 0.3302, 0.1634, 0.997], ["Ga", 0.5088, 0.5051, 0.999], ["Ga", 0.6598, 0.8322, 0.0004], ["Ga", 0.506, 0.0101, 0.0002], ["Ga", 0.6732, 0.3366, 0.0012], ["Ga", 0.8388, 0.6641, 1.0], ["Ga", 0.831, 0.1678, 0.9978], ["N", 0.169, 0.67, 0.0141], ["N", 0.3349, 0.0026, 0.0125], ["N", 0.1693, 0.1661, 0.0136], ["N", 0.3402, 0.5019, 0.0119], ["N", 0.4988, 0.838, 0.0135], ["N", 0.5014, 0.3336, 0.0109], ["N", 0.6737, 0.6708, 0.0125], ["N", 0.8287, 0.9999, 0.0117], ["N", 0.6729, 0.1731, 0.0142], ["N", 0.8381, 0.5014, 0.0144], ["N", 0.0012, 0.8347, 0.0118], ["N", 0.0051, 0.3311, 0.0117], ["Ga", 0.1672, 0.6681, 0.0527], ["Ga", 0.3335, 0.0009, 0.0515], ["Ga", 0.1676, 0.1667, 0.0519], ["Ga", 0.3339, 0.4993, 0.0516], ["Ga", 0.5, 0.8348, 0.0523], ["Ga", 0.4991, 0.3324, 0.0511], ["Ga", 0.6678, 0.6673, 0.0519], ["Ga", 0.8327, 0.0004, 0.0514], ["Ga", 0.668, 0.1675, 0.0525], ["Ga", 0.8335, 0.5002, 0.0529], ["Ga", 0.0003, 0.8337, 0.0515], ["Ga", 0.0005, 0.3314, 0.0515], ["N", 0.0, 0.5, 0.065], ["N", 0.1667, 0.8333, 0.065], ["N", 0.0, 0.0, 0.065], ["N", 0.1667, 0.3333, 0.065], ["N", 0.3333, 0.6667, 0.065], ["N", 0.3333, 0.1667, 0.065], ["N", 0.5, 0.5, 0.065], ["N", 0.6667, 0.8333, 0.065], ["N", 0.5, 0.0, 0.065], ["N", 0.6667, 0.3333, 0.065], ["N", 0.8333, 0.6667, 0.065], ["N", 0.8333, 0.1667, 0.065], ["Ga", 0.0, 0.5, 0.1042], ["Ga", 0.1667, 0.8333, 0.1042], ["Ga", 0.0, 0.0, 0.1042], ["Ga", 0.1667, 0.3333, 0.1042], ["Ga", 0.3333, 0.6667, 0.1042], ["Ga", 0.3333, 0.1667, 0.1042], ["Ga", 0.5, 0.5, 0.1042], ["Ga", 0.6667, 0.8333, 0.1042], ["Ga", 0.5, 0.0, 0.1042], ["Ga", 0.6667, 0.3333, 0.1042], ["Ga", 0.8333, 0.6667, 0.1042], ["Ga", 0.8333, 0.1667, 0.1042], ["N", 0.1667, 0.6667, 0.1171], ["N", 0.3333, 1.0, 0.1171], ["N", 0.1667, 0.1667, 0.1171], ["N", 0.3333, 0.5, 0.1171], ["N", 0.5, 0.8333, 0.1171], ["N", 0.5, 0.3333, 0.1171], ["N", 0.6667, 0.6667, 0.1171], ["N", 0.8333, 1.0, 0.1171], ["N", 0.6667, 0.1667, 0.1171], ["N", 0.8333, 0.5, 0.1171], ["N", 0.0, 0.8333, 0.1171], ["N", 1.0, 0.3333, 0.1171], ["Ga", 0.1667, 0.6667, 0.1563], ["Ga", 0.3333, 1.0, 0.1563], ["Ga", 0.1667, 0.1667, 0.1563], ["Ga", 0.3333, 0.5, 0.1563], ["Ga", 0.5, 0.8333, 0.1563], ["Ga", 0.5, 0.3333, 0.1563], ["Ga", 0.6667, 0.6667, 0.1563], ["Ga", 0.8333, 1.0, 0.1563], ["Ga", 0.6667, 0.1667, 0.1563], ["Ga", 0.8333, 0.5, 0.1563], ["Ga", 0.0, 0.8333, 0.1563], ["Ga", 1.0, 0.3333, 0.1563], ["N", 0.0, 0.5, 0.1692], ["N", 0.1667, 0.8333, 0.1692], ["N", 0.0, 0.0, 0.1692], ["N", 0.1667, 0.3333, 0.1692], ["N", 0.3333, 0.6667, 0.1692], ["N", 0.3333, 0.1667, 0.1692], ["N", 0.5, 0.5, 0.1692], ["N", 0.6667, 0.8333, 0.1692], ["N", 0.5, 0.0, 0.1692], ["N", 0.6667, 0.3333, 0.1692], ["N", 0.8333, 0.6667, 0.1692], ["N", 0.8333, 0.1667, 0.1692], ["Ga", 0.0, 0.5, 0.2085], ["Ga", 0.1667, 0.8333, 0.2085], ["Ga", 0.0, 0.0, 0.2085], ["Ga", 0.1667, 0.3333, 0.2085], ["Ga", 0.3333, 0.6667, 0.2085], ["Ga", 0.3333, 0.1667, 0.2085], ["Ga", 0.5, 0.5, 0.2085], ["Ga", 0.6667, 0.8333, 0.2085], ["Ga", 0.5, 0.0, 0.2085], ["Ga", 0.6667, 0.3333, 0.2085], ["Ga", 0.8333, 0.6667, 0.2085], ["Ga", 0.8333, 0.1667, 0.2085], ["N", 0.1667, 0.6667, 0.2213], ["N", 0.3333, 1.0, 0.2213], ["N", 0.1667, 0.1667, 0.2213], ["N", 0.3333, 0.5, 0.2213], ["N", 0.5, 0.8333, 0.2213], ["N", 0.5, 0.3333, 0.2213], ["N", 0.6667, 0.6667, 0.2213], ["N", 0.8333, 1.0, 0.2213], ["N", 0.6667, 0.1667, 0.2213], ["N", 0.8333, 0.5, 0.2213], ["N", 0.0, 0.8333, 0.2213], ["N", 1.0, 0.3333, 0.2213], ["H", 0.3333, 1.0, 0.2418], ["H", 0.1667, 0.1667, 0.2418], ["H", 0.3333, 0.5, 0.2418], ["H", 0.5, 0.8333, 0.2418], ["H", 0.6667, 0.6667, 0.2418], ["H", 0.6667, 0.1667, 0.2418], ["H", 0.8333, 0.5, 0.2418], ["H", 0.0, 0.8333, 0.2418], ["H", 1.0, 0.3333, 0.2418], ["Sr", 0.2857, 0.4969, 0.6264], ["O", 0.9075, 0.6212, 0.7167], ["Sr", 0.1821, 0.8476, 0.7832], ["Sr", 0.8992, 0.7805, 0.6845], ["Sr", 0.9362, 0.443, 0.8104], ["O", 0.7812, 0.9321, 0.7995], ["O", 0.2288, 0.2756, 0.8416], ["O", 0.7494, 0.6567, 0.8719], ["O", 0.5969, 0.7926, 0.9642], ["O", 0.7251, 0.7394, 0.9247], ["Sr", 0.0801, 0.2214, 0.8785], ["O", 0.6817, 0.2962, 0.6003], ["Be", 0.2075, 0.068, 0.9013], ["O", 0.6592, 0.4696, 0.92], ["Sr", 0.3956, 0.3502, 0.9282], ["Sr", 0.716, 0.9889, 0.9261], ["Sr", 0.8482, 0.0468, 0.6919], ["Be", 0.8769, 0.5017, 0.9557], ["O", 0.271, 0.3608, 0.7055], ["Be", 0.7227, 0.3684, 0.9183], ["O", 0.7851, 0.1225, 0.598], ["O", 0.0989, 0.0199, 0.7646], ["O", 0.1382, 0.1378, 0.9188], ["O", 0.7708, 0.2937, 0.7786], ["Sr", 0.3293, 0.0002, 0.8486], ["Be", 0.6832, 0.5044, 0.9511], ["O", 0.4218, 0.6696, 0.6567], ["Be", 0.6709, 0.6097, 0.9034], ["O", 0.0661, 0.2236, 0.7418], ["Sr", 0.281, 0.7011, 0.6898], ["Sr", 0.9961, 0.5234, 0.7463], ["O", 0.8935, 0.9443, 0.6516], ["Be", 0.5443, 0.0858, 0.6812], ["Be", 0.6913, 0.8378, 0.7754], ["O", 0.5381, 0.0592, 0.9653], ["O", 0.7175, 0.58, 0.656], ["Be", 0.0444, 0.4129, 0.6795], ["O", 0.0235, 0.5284, 0.9653], ["Sr", 0.379, 0.6886, 0.883], ["O", 0.5118, 0.5615, 0.8914], ["Be", 0.657, 0.1429, 0.6014], ["O", 0.5452, 0.1906, 0.6601], ["Sr", 0.5389, 0.8624, 0.8218], ["O", 0.6662, 0.118, 0.7004], ["Be", 0.1606, 0.3718, 0.7238], ["O", 0.1676, 0.8106, 0.9623], ["O", 0.1445, 0.9082, 0.8979], ["Sr", 0.5195, 0.5649, 0.6869], ["O", 0.7097, 0.783, 0.7095], ["O", 0.1971, 0.5956, 0.8423], ["O", 0.8093, 0.1806, 0.9613], ["Be", 0.1679, 0.6727, 0.9618], ["O", 0.299, 0.1462, 0.9606], ["Be", 0.1514, 0.1473, 0.9523], ["O", 0.534, 0.6406, 0.8395], ["O", 0.8385, 0.6217, 0.9625], ["Sr", 0.3631, 0.9859, 0.6325], ["O", 0.3274, 0.1579, 0.6038], ["Sr", 0.4551, 0.3548, 0.8594], ["Sr", 0.3621, 0.1874, 0.7009], ["Be", 0.9365, 0.3822, 0.8912], ["Sr", 0.0702, 0.0955, 0.8102], ["O", 0.0751, 0.3014, 0.6651], ["Sr", 0.9927, 0.717, 0.868], ["O", 0.1897, 0.3096, 0.9622], ["Sr", 0.2885, 0.472, 0.8146], ["Sr", 0.4706, 0.9664, 0.7354], ["O", 0.3673, 0.1142, 0.7515], ["Be", 0.2588, 0.1429, 0.7639], ["O", 0.0144, 0.9898, 0.7137], ["O", 0.3093, 0.6723, 0.9648], ["O", 0.0061, 0.0223, 0.9637], ["O", 0.7172, 0.368, 0.9636], ["Be", 0.6318, 0.6899, 0.9491], ["O", 0.3141, 0.3092, 0.6562], ["Be", 0.1565, 0.3214, 0.768], ["Sr", 0.7475, 0.4056, 0.6909], ["Sr", 0.9824, 0.8395, 0.9359], ["O", 0.6358, 0.205, 0.9214], ["O", 0.1603, 0.8324, 0.6038], ["O", 0.8838, 0.4477, 0.9152], ["Sr", 0.6647, 0.1762, 0.8714], ["O", 0.4077, 0.9594, 0.8038], ["Sr", 0.953, 0.6359, 0.6262], ["Be", 0.6699, 0.1956, 0.9527], ["O", 0.0325, 0.5091, 0.5997], ["Be", 0.3125, 0.6328, 0.7446], ["O", 0.6551, 0.9059, 0.7516], ["O", 0.4457, 0.6842, 0.7261], ["Be", 0.0931, 0.4993, 0.8626], ["O", 0.516, 0.0077, 0.5987], ["O", 0.9948, 0.4932, 0.6616], ["O", 0.3563, 0.1685, 0.8919], ["Be", 0.0618, 0.0786, 0.7383], ["O", 0.1168, 0.2873, 0.6004], ["O", 0.8241, 0.7111, 0.5982], ["Sr", 0.1139, 0.1192, 0.6306], ["O", 0.5551, 0.3989, 0.7128], ["O", 0.5014, 0.9313, 0.8641], ["Be", 0.6068, 0.7885, 0.7293], ["Be", 0.4514, 0.7692, 0.9506], ["O", 0.491, 0.5368, 0.6011], ["O", 0.3901, 0.9572, 0.687], ["Be", 0.6032, 0.6367, 0.8655], ["Sr", 0.5316, 0.3584, 0.6302], ["O", 0.2497, 0.7281, 0.7471], ["Sr", 0.3802, 0.0006, 0.9292], ["O", 0.4612, 0.8284, 0.9235], ["O", 0.8765, 0.2108, 0.8956], ["O", 0.9435, 0.6458, 0.7857], ["Sr", 0.8435, 0.1404, 0.7675], ["O", 0.5629, 0.5344, 0.962], ["Sr", 0.7969, 0.7212, 0.8148], ["O", 0.0832, 0.4431, 0.709], ["O", 0.6558, 0.6848, 0.7736], ["O", 0.0652, 0.8847, 0.8312], ["Sr", 0.469, 0.4707, 0.749], ["Sr", 0.9309, 0.3089, 0.6271], ["Sr", 0.5357, 0.2041, 0.7911], ["Sr", 0.6841, 0.7521, 0.63], ["O", 0.9299, 0.4297, 0.8604], ["O", 0.2827, 0.2805, 0.7777], ["O", 0.2412, 0.4768, 0.754], ["Sr", 0.8768, 0.7657, 0.7467], ["Be", 0.2175, 0.323, 0.6768], ["O", 0.1216, 0.4579, 0.8911], ["Sr", 0.0225, 0.3394, 0.9373], ["O", 0.0586, 0.3116, 0.7931], ["O", 0.5448, 0.2334, 0.8383]]}, "definitions": "The barrier for holes is the channel's valence edge less the insulator's, and that for electrons is the insulator's conduction edge less the channel's. By our own rule, the glass's valence edge passes over one filled level for every 20 anions, which in oxides usually puts it 0.2 to 0.7 eV under the highest, and with nitrogen can put it further. Its conduction edge passes over up to as many empty levels that are spread over fewer than ten atoms.", "notes_on_the_results": {"known_limit": "Against 12 measured cases on GaN and SiC, ten of this method's conduction edges were within about 0.8 eV, as often high as low. MgO's was about 3 eV too low, and that of an oxide of Al and Ti 1.5 eV too high. So a change in the barrier for electrons between insulators was no better than predicting none. "}, "run_times": ["r²SCAN and HSE06 on the channel's crystal (4 atoms): 11 s on 16 vCPUs (Intel Xeon).", "melt, quench and vibrations of the glass with PET-MAD, 6 runs (116 atoms): 2,767 to 3,716 s each on 4 vCPUs (AMD EPYC).", "r²SCAN relaxation of the glass in the DFT code, 6 runs (116 atoms): 220 to 583 s each on 16 vCPUs (AMD EPYC, Intel Xeon).", "levels of the glass in the DFT code, once with HSE06 and twice with dielectric-dependent PBE0, 6 runs (116 atoms): 228 to 408 s each on 16 vCPUs (AMD EPYC, Intel Xeon).", "melt and quench of the insulator on the channel with PET-MAD, 10 runs (297 atoms): 1,052 to 1,552 s each on 16 vCPUs (AMD EPYC, Intel Xeon).", "r²SCAN relaxation of the stack in the DFT code, 10 runs (387 atoms): 393 to 773 s each on 16 vCPUs (AMD EPYC, Intel Xeon)."]}